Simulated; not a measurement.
{"formula": "C8H16N6O6S2", "space_group": "P-1", "property": "Bader charges", "method": {"name": "r²SCAN+rVV10, with Bader's analysis of the density", "program": "our DFT code", "known_error": "In our tests on over 100 crystals, our DFT code's and VASP's mean charges of an element differed by 0.01 e in the median, and by about 0.3 e at most, in perchlorates, where our DFT code's match a calculation with all the electrons."}, "notes": ["Sites are numbered by element in the order of the structure's list, and are given only where an element's atoms differ by 0.05 e or more.", "A Bader charge is not an oxidation state: in a salt it's usually smaller, and in an alloy it also counts how the atoms share the space.", "Our own script averages the atoms' charges, and gives any maximum of the density on a bond between two like atoms of a non-metal or metalloid to those atoms.", "The remaining notes are on the crystal's structure and ground state.", "In a crystal of molecules, the gap in r²SCAN+rVV10 was typically 35 to 45% narrower than by G₀W₀ in our tests."], "values": {"mean_charges_e": {"C": 0.42, "H": 0.4, "O": -1.41, "N": -1.33, "S": 3.39}, "charges_of_unlike_sites_e": {"C1": -0.2, "C2": 0.0, "C3": 0.01, "C4": 1.86, "H1": 0.49, "H2": 0.5, "H3": 0.07, "H4": 0.51, "H5": 0.11, "H6": 0.49, "H7": 0.49, "H8": 0.51}, "mean_basin_volumes_Å3": {"C": 9.1, "H": 3.5, "O": 17.7, "N": 16.4, "S": 5.2}}, "structure": {"cell": {"a": 6.752, "b": 6.916, "c": 7.837, "alpha": 84.89, "beta": 71.75, "gamma": 85.64}, "sites": [["C", "2i", 0.0655, 0.1056, 0.1111], ["C", "2i", 0.1306, 0.851, 0.9096], ["C", "2i", 0.1969, 0.9573, 0.0216], ["C", "2i", 0.408, 0.3098, 0.6667], ["H", "2i", 0.0999, 0.3909, 0.7817], ["H", "2i", 0.152, 0.2708, 0.5895], ["H", "2i", 0.2313, 0.734, 0.8407], ["H", "2i", 0.3, 0.7676, 0.4975], ["H", "2i", 0.3493, 0.9258, 0.0382], ["H", "2i", 0.3673, 0.4147, 0.9115], ["H", "2i", 0.3752, 0.603, 0.2251], ["H", "2i", 0.4906, 0.2033, 0.4207], ["O", "2i", 0.0052, 0.7475, 0.5784], ["O", "2i", 0.1667, 0.4472, 0.1474], ["O", "2i", 0.3558, 0.1695, 0.2492], ["N", "2i", 0.2046, 0.3114, 0.6883], ["N", "2i", 0.4557, 0.7579, 0.4804], ["N", "2i", 0.473, 0.3734, 0.795], ["S", "2i", 0.1527, 0.2525, 0.2442]], "relaxed_in": "r²SCAN+rVV10", "starting_structure": "a measured one from the Crystallography Open Database"}, "ground_state": {"method": "r²SCAN+rVV10", "program": "our DFT code", "energy_above_hull_meV_per_atom": 109, "magnetic_order": "none"}, "run_times": {"this_property": ["Our DFT code, r²SCAN+rVV10 single point with Bader charges (38 atoms, 120 k-points): 26 s on 16 vCPUs (AMD EPYC)."]}}